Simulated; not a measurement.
{"formula": "Ba3B2N4", "space_group": "Immm", "property": "Bader charges", "method": {"name": "r²SCAN, with Bader's analysis of the density", "program": "our DFT code", "known_error": "In our tests on over 100 crystals, our DFT code's and VASP's mean charges of an element differed by 0.01 e in the median, and by about 0.3 e at most, in perchlorates, where our DFT code's match a calculation with all the electrons."}, "notes": ["Sites are numbered by element in the order of the structure's list, and are given only where an element's atoms differ by 0.05 e or more.", "A Bader charge is not an oxidation state: in a salt it's usually smaller, and in an alloy it also counts how the atoms share the space.", "Our own script averages the atoms' charges, and gives any maximum of the density on a bond between two like atoms of a non-metal or metalloid to those atoms.", "The remaining notes are on the crystal's structure and ground state.", "The gap in r²SCAN is typically 20 to 30% too narrow, by our tests."], "structure": {"cell": {"a": 4.065, "b": 7.261, "c": 11.56}, "sites": [["Ba", "2a", 0, 0, 0], ["Ba", "4j", 0.5, 0, 0.3015], ["B", "4h", 0, 0.2242, 0.5], ["N", "8l", 0, 0.2467, 0.3849]], "relaxed_in": "r²SCAN", "starting_structure": "a calculated one from the Alexandria database"}, "values": {"mean_charges_e": {"Ba": 1.49, "B": 2.04, "N": -2.14}, "charges_of_unlike_sites_e": {"Ba1": 1.44, "Ba2": 1.52}, "mean_basin_volumes_Å3": {"Ba": 26.3, "B": 3.8, "N": 21.0}}, "ground_state": {"method": "r²SCAN", "program": "our DFT code", "energy_above_hull_meV_per_atom": 28, "magnetic_order": "none"}, "notes_on_the_results": {"notes": ["The remaining notes are on the crystal's structure and ground state.", "The crystal lies 28 meV per atom above another structure of this formula, a measured one (COD 1510704) in space group P2_12_12_1."]}, "run_times": {"this_property": ["Our DFT code, r²SCAN single point with Bader charges (9 atoms, 288 k-points): 10 s on 4 vCPUs (AMD EPYC)."]}}